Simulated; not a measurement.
{"reaction": "Sn(allyl)2 → Sn(allyl) + allyl", "what": "Loss of allyl from bis(allyl)tin as a radical, in the gas", "ligands": {"allyl": "allyl"}, "about": "Each species is calculated as one uncharged molecule in vacuum, in its lowest form found, whatever its form in a real solid, liquid or vapour. Molecules are chosen to fill series, and some have never been made.", "series": ["Loss of allyl from M(allyl)2 as a radical, in the gas", "Loss of X from SnX2 as a radical, in the gas"], "method": {"program": "The DFT code, in Gaussian basis sets, with all electrons and scalar relativity (X2C).", "structures": "Shapes, conformers and spins were searched with the learned potential OrbMol-v2. The lowest few of each spin were then relaxed in PBE0-D3(BJ), which also gave the harmonic vibrations. That used x2c-TZVPPall on C and H, and the energies' basis on other atoms.", "energies": "Single points on those structures, each with a search for lower electronic states, in x2c-TZVPPall (quadruple zeta from K on) with added diffuse functions, and with no counterpoise correction. Open shells are unrestricted, and so is a singlet where that lowers it. Each species has the spin that is lowest in ωB97M-V, which is the main method. ωB97M(2) is a double hybrid.", "CCSD(T)": "On restricted Hartree–Fock orbitals, in x2c-TZVPPall, plus MP2's change on going to x2c-QZVPPall with added diffuse functions. Hf to Hg instead have cc-pwCVTZ-PP and cc-pwCVQZ-PP, with core potentials. The valence is correlated, with any shells just under it, and the rest is frozen. It isn't extrapolated to a complete basis. Where CCSD(T)'s reference wasn't Hartree–Fock's lowest determinant, both runs of MP2 kept that reference, by maximum overlap. ", "thermal_terms": "An ideal gas at 1 bar, of rigid rotors with PBE0-D3(BJ)'s unscaled harmonic vibrations. The entropy of modes under about 100 cm⁻¹ is damped by Grimme's formula. Only one conformer counts, so entropies and free energies of floppy molecules are rough. All the methods share these terms, and the spin–orbit shift.", "charges_and_bond_orders": "Intrinsic charges and spin populations come from the DFT code's own form of intrinsic atomic orbitals, and bond orders are Wiberg–Mayer indices in similar orbitals.", "spin_orbit_coupling": "Its shift is that of self-consistent two-component PBE0, in a triple-zeta basis with spin–orbit core potentials on heavy atoms. A light degenerate radical has its first-order lowering instead, and a free F, Cl or Br atom has its hydride's shift plus that lowering (an atom's from the DFT code's built-in PBE atom)."}, "check_against_measurements": "This reaction counts as unchecked, as the check had too few cases like it. On 36 measured main-group bond enthalpies (nearly all to H, halogens or alkyls, and none of them to Ga or In), ωB97M-V is off by a mean of 10 kJ/mol (3.1%), and passes the marks that were set beforehand.", "check_of_the_search": "Of 139 random reactions that were searched again, with 2.5 times the effort and other random starts, 0 of 263 species and 2 of 32 saddles came out over 4 kJ/mol lower. The largest fall in a barrier was 41 kJ/mol (13%). The reaction enthalpies moved by a mean of 0.1 kJ/mol (0.04%). That leaves out 1 whose repeat hadn't ended.", "doubts": ["Some of these results are doubtful; see the notes after them."], "products_less_reactants": {"enthalpy_at_298_K_kJ_per_mol": {"ωB97M-V": 180.1, "PBE0-D3(BJ)": 170.8, "r²SCAN-D4": 156.2, "ωB97M(2)": 187.0, "CCSD(T)": 181.4}, "agreement": "The 5 values agree on its sign. They span 31 kJ/mol, or 17% of ωB97M-V's.", "its_parts_kJ_per_mol": {"ωB97M-V electronic energy": 190.9, "spin–orbit shift": -0.6, "PBE0-D3(BJ) zero-point energy": -11.4, "heating to 298 K": 1.2}, "PBE0-D3(BJ)_entropy_at_298_K_J_per_mol_K": 172, "ωB97M-V_Gibbs_energy_at_1_bar_kJ_per_mol": {"298 K": 129, "500 K": 93, "700 K": 57}, "D3(BJ)_dispersion's_part_of_PBE0's_value_kJ_per_mol": 13.7}, "the_broken_bond_in_PBE0-D3(BJ)": {"ligand": "allyl", "binds": "by 1 of its 3 possible donor atoms", "distances_Å": {"Sn–C": [2.254, 3.135, 4.102]}, "sum_of_those_bonds'_orders": 0.81, "relaxed_force_constant_N_per_m": 137, "ligand's_intrinsic_charge_e": -0.33, "ligand's_Bader_charge_e": -0.45, "electronic_energy_to_part_the_unrelaxed_fragments_kJ_per_mol": 239, "their_relaxation_afterwards_kJ_per_mol": {"the rest": -1, "the ligand": -57}}, "ceilings_on_the_rate": {"method": "A rough ceiling, as no path was searched: the equilibrium constant, times the rate at which the two products would rejoin if every collision of hard spheres 5 Å across did so, and at most kT/h. A barrier to rejoining, a change of spin or the need to line up makes the real rate lower, perhaps by powers of ten. It's the forward rate alone, in the high-pressure limit, so a small molecule at a reactor's pressure can be far slower, and a surface far faster. The rates aren't checked against measurements, and an error of 10 kJ/mol changes one 8-fold at 300 °C. The methods share their entropies, whose error can be tenfold too, and isn't in the spread.", "200 °C": {"log10_of_the_rate_per_s": {"ωB97M-V": -0.9, "PBE0-D3(BJ)": 0.1, "r²SCAN-D4": 1.7, "ωB97M(2)": -1.7, "CCSD(T)": -1.1}, "spread_across_methods_in_powers_of_ten": 3.4, "in_ωB97M-V": {"set_by": "the products' parting", "ΔH_kJ_per_mol": 179, "log10_of_the_prefactor_of_exp(−ΔH/RT)_per_s": 18.8}}, "300 °C": {"log10_of_the_rate_per_s": {"ωB97M-V": 2.5, "PBE0-D3(BJ)": 3.4, "r²SCAN-D4": 4.7, "ωB97M(2)": 1.9, "CCSD(T)": 2.4}, "spread_across_methods_in_powers_of_ten": 2.8, "in_ωB97M-V": {"set_by": "the products' parting", "ΔH_kJ_per_mol": 178, "log10_of_the_prefactor_of_exp(−ΔH/RT)_per_s": 18.7}}, "400 °C": {"log10_of_the_rate_per_s": {"ωB97M-V": 5.0, "PBE0-D3(BJ)": 5.7, "r²SCAN-D4": 6.8, "ωB97M(2)": 4.4, "CCSD(T)": 4.9}, "spread_across_methods_in_powers_of_ten": 2.4, "in_ωB97M-V": {"set_by": "the products' parting", "ΔH_kJ_per_mol": 177, "log10_of_the_prefactor_of_exp(−ΔH/RT)_per_s": 18.7}}}, "species": [{"species": "Sn(allyl)2", "name": "bis(allyl)tin", "formula": "C6H10Sn", "spin": "singlet", "spins_tried": ["singlet", "triplet"], "starts_relaxed": {"by the learned potential": 46, "by DFT, until clearly higher": 6}, "in_PBE0-D3(BJ)": {"bonds_to_the_centre": [{"ligand": "allyl", "count": 1, "binds": "by 1 of its 3 possible donor atoms", "distances_Å": {"Sn–C": [2.254, 3.135, 4.102]}, "sum_of_those_bonds'_orders": 0.81, "relaxed_force_constant_N_per_m": 137, "ligand's_intrinsic_charge_e": -0.33}, {"ligand": "allyl", "count": 1, "binds": "by 3 of its 3 possible donor atoms", "distances_Å": {"Sn–C": [2.39, 2.397, 2.428]}, "sum_of_those_bonds'_orders": 1.42, "ligand's_intrinsic_charge_e": -0.21}], "angles_degrees": {"allyl–Sn–allyl": [95]}, "centre's_charge_e": {"intrinsic": 0.54, "Bader": 0.84}, "dipole_moment_D": 0.69, "highest_filled_level_eV": -5.84, "orbital_gap_eV": 5.13, "zero_point_energy_kJ_per_mol": 366.2, "entropy_at_298_K_J_per_mol_K": 401, "strongest_harmonic_infrared_bands_[cm⁻¹,km/mol]": [[812, 25], [890, 51], [898, 45], [1215, 27], [1689, 65]], "atoms_Å": "Sn 0.000 0.000 0.000; C -0.217 -3.561 -2.024; C 0.560 -2.832 -1.222; C 0.178 -2.246 0.070; H -1.228 -3.835 -1.739; H 0.140 -3.922 -2.980; H 1.572 -2.616 -1.561; H 0.952 -2.403 0.827; H -0.765 -2.644 0.449; C -2.371 0.180 -0.488; C -1.731 -0.378 -1.603; C -0.673 0.242 -2.288; H -3.091 -0.411 0.061; H -2.476 1.256 -0.400; H -1.841 -1.447 -1.761; H -0.637 1.323 -2.369; H -0.160 -0.315 -3.060"}}, {"species": "Sn(allyl)", "name": "(allyl)tin", "formula": "C3H5Sn", "spin": "doublet", "⟨S²⟩_in_ωB97M-V": 0.754, "spins_tried": ["doublet", "quartet"], "starts_relaxed": {"by the learned potential": 50, "by DFT, until clearly higher": 2}, "in_PBE0-D3(BJ)": {"bonds_to_the_centre": [{"ligand": "allyl", "count": 1, "binds": "by 3 of its 3 possible donor atoms", "distances_Å": {"Sn–C": [2.395, 2.433, 2.434]}, "sum_of_those_bonds'_orders": 1.5, "ligand's_intrinsic_charge_e": -0.21}], "centre's_charge_e": {"intrinsic": 0.21, "Bader": 0.42}, "centre's_intrinsic_spin_population": 0.96, "dipole_moment_D": 0.71, "highest_filled_level_eV": -4.52, "orbital_gap_eV": 2.71, "zero_point_energy_kJ_per_mol": 181.0, "entropy_at_298_K_J_per_mol_K": 315, "strongest_harmonic_infrared_bands_[cm⁻¹,km/mol]": [[756, 14], [792, 34], [863, 47], [1248, 15], [1539, 25]], "atoms_Å": "Sn 0.000 0.000 0.000; C 0.214 2.403 -0.317; C 1.500 1.861 -0.152; C 2.031 0.883 -1.010; H -0.205 2.492 -1.313; H -0.177 3.081 0.429; H 1.987 2.005 0.809; H 2.987 0.434 -0.779; H 1.733 0.867 -2.052"}}, {"species": "allyl", "name": "allyl radical", "formula": "C3H5", "smiles": "[CH2]C=C", "spin": "doublet", "⟨S²⟩_in_ωB97M-V": 0.783}], "notes_on_the_results": {"doubts": ["The DFT code warned of allyl in CCSD(T) (reference not lowest), so that method's value is less sure."]}, "run_times": ["search over shapes, conformers and spins, with the learned potential OrbMol-v2, 3 runs (8 to 17 atoms): 24 to 95 s each on 4 vCPUs (AMD EPYC).", "PBE0-D3(BJ) relaxations and vibrations, in the DFT code (17 atoms): 415 s on 8 vCPUs (AMD EPYC).", "single points in four functionals, with PBE0's charges and bond orders, in the DFT code (17 atoms): 102 s on 8 vCPUs (AMD EPYC).", "PBE0-D3(BJ) relaxations and vibrations, in the DFT code, 2 runs (8 to 9 atoms): 36 to 181 s each on 4 vCPUs (AMD EPYC).", "single points in four functionals, with PBE0's charges and bond orders, in the DFT code, 2 runs (8 to 9 atoms): 14 to 117 s each on 4 vCPUs (AMD EPYC).", "PBE0 single points without and with spin–orbit coupling, in the DFT code, 3 runs (8 to 17 atoms): 6 to 34 s each on 4 vCPUs (AMD EPYC).", "CCSD(T) in a triple-zeta basis, and MP2 in a quadruple-zeta one, in the DFT code (17 atoms): 313 s on 16 vCPUs (AMD EPYC).", "CCSD(T) in a triple-zeta basis, and MP2 in a quadruple-zeta one, in the DFT code, 3 runs (8 to 9 atoms): 27 to 147 s each on 8 vCPUs (AMD EPYC).", "PBE0-D3(BJ) single points of the two unrelaxed fragments, in the DFT code (9 atoms): 10 s on 4 vCPUs (AMD EPYC)."]}